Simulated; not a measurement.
{"formula": "Tl(IO3)3", "space_group": "R-3", "property": "spin–orbit splittings at the band edges", "method": {"name": "r²SCAN with spin–orbit coupling", "program": "dft", "known_error": "In our tests on 11 semiconductors with no atom heavier than tellurium, r²SCAN's split-off energies were typically 5% under the measured ones (in Carrier and Wei, arXiv:cond-mat/0403409), while its gaps are usually too narrow, and its spin splittings have had only one test against measurement (Sakano et al., arXiv:1205.3005)."}, "notes": ["The bands, and so the gap, were made self-consistent with spin–orbit coupling, with no atom moved.", "The crystal has an inversion, which with time reversal keeps every level twofold, so no band's spins are split.", "Coordinates of k are in the reciprocal axes of the conventional cell.", "The remaining notes are on the crystal's structure and ground state.", "The gap in r²SCAN+rVV10 is typically 20 to 30% too narrow, by our tests."], "values": {"r²SCAN_gap_without_the_coupling_eV": 2.69, "r²SCAN_gap_with_the_coupling_eV": 2.67, "valence_top_at": "near k = (0.04, 0.25, 0.92)", "conduction_bottom_at": "zone-boundary point k = (0, 0, 1.5)", "valence_spin_splitting_meV": 0, "valence_spin_splitting_coefficient_α_eV_Å": 0, "conduction_spin_splitting_meV": 0, "conduction_spin_splitting_coefficient_α_eV_Å": 0}, "structure": {"cell": {"a": 9.829, "c": 14.155}, "sites": [["Tl", "6c", 0, 0, 0.1751], ["I", "18f", 0.0033, 0.2958, 0.5837], ["O", "18f", 0.0379, 0.1914, 0.2779], ["O", "18f", 0.0357, 0.7546, 0.5407], ["O", "18f", 0.0522, 0.2101, 0.9113]], "relaxed_in": "r²SCAN+rVV10", "starting_structure": "a calculated one from the Materials Project"}, "ground_state": {"method": "r²SCAN+rVV10", "program": "dft", "energy_above_hull_meV_per_atom": 0, "magnetic_order": "none"}, "notes_on_the_results": {"notes": ["Without the coupling, neither edge is a threefold level that lies clear of the other bands, so no split-off energy is given."]}, "run_times": {"this_property": ["r²SCAN single point (26 atoms, 3×3×3 k-mesh): 10 s on 4 vCPUs (AMD EPYC).", "r²SCAN single point (26 atoms, 108 k-points): 9 s on 16 vCPUs (AMD EPYC).", "r²SCAN single point with band energies, 2 runs (26 atoms, 3×3×3 k-mesh): 8 s (bands at 18 k-points) and 12 s (bands at 48 k-points) on 16 vCPUs (AMD EPYC).", "r²SCAN+SOC single point with band energies (26 atoms, 3×3×3 k-mesh, with a search for the band edges over many further k-points): 17 s on 16 vCPUs (AMD EPYC).", "Together these used 13 vCPU-minutes."]}}